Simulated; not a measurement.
{"formula": "CuFe3(PO4)4", "space_group": "Pm", "property": "relaxed structure and formation energy", "method": {"name": "r²SCAN+U (U = 3 eV on Cu and 2.5 eV on Fe)", "program": "dft", "known_error": "On oxides, oxysalts and halides of mono- and divalent Cu in our tests, each left out of the fit of its elements' energies, it missed measured formation enthalpies by 0.02 eV per atom on average. Its competing phases and elements may have used any of our builds. Put on one zero, their energies agreed within 0.13 meV per atom in nine of ten, but about one magnetic run in fifty ended in another state."}, "notes": ["DFT took every step of the relaxation. No distortion of lower symmetry was looked for, except any that an order of spins or orbitals brings, so the crystal may be unstable against one.", "The hull is built from a list of measured and predicted phases of these elements, in the same method. Most of those were relaxed by a learned potential and then loosely by DFT, which in a few left the potential's cell as it was.", "The energies of the metals with a U, and of O₂, F₂ and Cl₂, each have a shift that is fitted to measured formation enthalpies.", "A label such as Fe1 counts that element's sites, in the structure's order.", "The formation energy is relative to Cu's fitted energy, Fe's fitted energy, black P (measured enthalpies usually start from red P or else from white P, which lies higher) and O₂'s fitted energy.", "In our tests on ten oxides and oxychlorides of divalent Cu, the gap in r²SCAN with a U missed measured ones by 0.4 eV on average, and was from 1.0 too narrow to 0.4 too wide.", "r²SCAN+U can choose the wrong magnetic order, or give one to a crystal that really has none.", "Where Cu is beyond divalent, the gap and the moments can be false: r²SCAN with a U gave both to LaCuO₃, whose films are paramagnetic metals (Wang et al., arXiv:2504.07369, 2025)."], "caution": "Some of these results are doubtful; see the notes after them.", "values": {"formation_energy_eV_per_atom": -2.043, "energy_above_hull_meV_per_atom": 47, "band_gap_eV": 0.39, "gap_is_direct": false, "least_direct_gap_eV": 0.49, "density_g_per_cm3": 3.75, "volume_Å3_per_atom": 11.27, "magnetic_order": "ferrimagnetic", "kind_of_order_is_decided_in_this_method": true, "net_moment_μB_per_formula_unit": 3.0, "dimensions_of_bonding": 3, "is_polar": true, "nearest_neighbours_Å": {"P–O": 1.51, "Cu–O": 1.91, "Fe–O": 1.91}, "neighbours": {"Cu": "6 O at 1.91 to 2.15 Å [CuO₆ octahedron, uneven bonds, angles 67 to 113°]", "Fe1, Fe2 and Fe3": "6 O at 1.91 to 2.14 Å [FeO₆ octahedron, uneven bonds, angles 68 to 114°]", "P1, P2, P3 and P4": "4 O at 1.51 to 1.58 Å", "O1, O3, O5, O6, O7 and O8": "1 P at 1.51 to 1.52 Å and 1 Fe at 1.91 to 1.94 Å (P–O–Fe 135 to 139°)", "O2 and O4": "1 P at 1.51 Å and 1 Cu at 1.91 to 1.92 Å (P–O–Cu 132 to 134°)", "O9 and O11": "1 P at 1.57 Å, 1 Cu at 2.04 to 2.15 Å and 1 Fe at 2.03 to 2.10 Å", "O10 and O12": "1 P at 1.57 to 1.58 Å and 2 Fe at 2.03 to 2.14 Å"}, "shortest_distances_of_other_pairs_Å": {"Cu–Fe": 3.77, "Fe–Fe": 3.77}, "lowest_mixture_of_other_formulas": [{"formula": "Cu3Fe4(PO4)6", "space_group": "P-1", "share_of_atoms": 0.385, "formation_energy_eV_per_atom": -2.05, "structure_is_from": "OQMD"}, {"formula": "FePO4", "space_group": "P-1", "share_of_atoms": 0.375, "formation_energy_eV_per_atom": -2.197, "structure_is_from": "the Materials Project"}, {"formula": "CuFe2(P2O7)2", "space_group": "P2_1/c", "share_of_atoms": 0.219, "formation_energy_eV_per_atom": -2.174, "structure_is_from": "the Materials Project"}, {"formula": "O2", "share_of_atoms": 0.021}], "energy_above_that_mixture_meV_per_atom": 47}, "structure": {"cell": {"a": 4.774, "b": 5.787, "c": 9.791, "beta": 90.43}, "sites": [["Cu", "1a", 0.0103, 0, 0.0004], ["Fe", "1a", 0.4129, 0, 0.4967], ["Fe", "1b", 0.506, 0.5, 0.953], ["Fe", "1b", 0.9097, 0.5, 0.4491], ["P", "1a", 0.551, 0, 0.8204], ["P", "1a", 0.8571, 0, 0.3131], ["P", "1b", 0.0646, 0.5, 0.1316], ["P", "1b", 0.3607, 0.5, 0.6307], ["O", "1a", 0.1696, 0, 0.3397], ["O", "1a", 0.237, 0, 0.8404], ["O", "1a", 0.6164, 0, 0.6691], ["O", "1a", 0.7878, 0, 0.1624], ["O", "1b", 0.1265, 0.5, 0.2835], ["O", "1b", 0.3007, 0.5, 0.7828], ["O", "1b", 0.6729, 0.5, 0.6066], ["O", "1b", 0.7514, 0.5, 0.1077], ["O", "2c", 0.2151, 0.2951, 0.0576], ["O", "2c", 0.2115, 0.2943, 0.5561], ["O", "2c", 0.7021, 0.2055, 0.8954], ["O", "2c", 0.7106, 0.2055, 0.3902]], "relaxed_in": "r²SCAN+U (U = 3 eV on Cu and 2.5 eV on Fe)", "before_relaxation": {"source": "a calculated one from the Materials Project", "space_group": "Pm", "cell": {"a": 4.851, "b": 5.911, "c": 9.919, "beta": 90.03}, "sites": [["Cu", "1a", 0, 0, 0], ["Fe", "1a", 0.4264, 0, 0.4968], ["Fe", "1b", 0.4861, 0.5, 0.9517], ["Fe", "1b", 0.923, 0.5, 0.4501], ["P", "1a", 0.5321, 0, 0.8222], ["P", "1a", 0.8748, 0, 0.3163], ["P", "1b", 0.0382, 0.5, 0.1269], ["P", "1b", 0.3741, 0.5, 0.6283], ["O", "1a", 0.1868, 0, 0.3397], ["O", "1a", 0.2175, 0, 0.8356], ["O", "1a", 0.608, 0, 0.672], ["O", "1a", 0.7944, 0, 0.1681], ["O", "1b", 0.109, 0.5, 0.2773], ["O", "1b", 0.3007, 0.5, 0.7781], ["O", "1b", 0.6859, 0.5, 0.6076], ["O", "1b", 0.7264, 0.5, 0.1073], ["O", "2c", 0.1889, 0.2993, 0.0519], ["O", "2c", 0.2293, 0.2973, 0.5529], ["O", "2c", 0.6739, 0.2039, 0.8969], ["O", "2c", 0.7303, 0.2023, 0.3944]]}}, "notes_on_the_results": {"notes": ["Through its 6 O, Cu shares an edge with 1 P, and corners with 4 Fe and 4 P. Through their 6 O, Fe1 and Fe3 each share an edge with 1 P, and corners with 4 Fe (Fe–O–Fe 130°) and 4 P. Through its 6 O, Fe2 shares an edge with 1 P, and corners with 4 Cu and 4 P. Through its 4 O, each P shares edges with 0 to 1 Cu and 0 to 1 Fe, and corners with 0 to 2 Cu and 2 to 4 Fe.", "Started from a learned potential's guess instead, DFT ends with 7 of the 24 atoms over 0.15 Å from the places that are given, by up to 0.45 Å for Cu, in a cell that is strained by up to 4%. That is 103 meV higher for all 24 atoms together.", "The FePO₄ in the mixture lies 17 meV per atom below a measured form, which is in space group P3_121 (COD 1518115).", "No other structure of this formula was found to lie lower.", "Occupations of the d shells' natural orbitals, out of 1 for each spin, with U = 3 eV on Cu and 2.5 eV on Fe: Cu, majority 0.99 × 5 and minority 1.00 × 2, 0.99, 0.69, 0.41; Fe1, majority 1.00 × 2, 0.99 × 3 and minority 0.23, 0.21, 0.10 × 2, 0.08; Fe2, majority 1.00, 0.99 × 2, 0.98, 0.97 and minority 0.24, 0.22, 0.11 × 2, 0.09; Fe3, majority 1.00 × 2, 0.99 × 2, 0.98 and minority 0.24, 0.21, 0.10, 0.09 × 2.", "The electrons with a U may settle in several states, and this is the lowest that a search found in this cell.", "The band gap runs from the top of the valence bands at the zone-boundary point k = (0.5, 0.5, 0) in the minority spin to the bottom of the conduction bands at the zone-boundary point k = (0, 0.5, 0.5) in the other. The least direct gap within one spin lies at the zone-boundary point k = (0, 0.5, 0.5). Here k is in the reciprocal axes of the conventional cell."]}, "run_times": {"relaxation_and_ground_state": ["The learned potential PET-OMat, first guess at the structure, which DFT may not use (24 atoms): 22 s on 4 vCPUs (AMD EPYC).", "r²SCAN+U single point, 12 runs (24 atoms, spin-polarised): from 24 s (24 k-points, light settings) to 7.9 min (192 k-points) on 4 vCPUs, summing to 21 min.", "r²SCAN+U single point, 3 runs (spin-polarised): from 78 s (24 atoms, 144 k-points) to 99 s (48 atoms, 84 k-points) on 16 vCPUs, summing to 4.5 min.", "r²SCAN+U search for the lowest filling of the orbitals, 4 runs (24 atoms, 12 k-points, spin-polarised, light settings): 29 s to 5.2 min each on 4 vCPUs, summing to 8.4 min.", "r²SCAN+U relaxation, 3 runs (24 atoms, spin-polarised): from 1.9 min (72 k-points, 6 steps) to 3.1 min (48 k-points, 8 steps) on 4 vCPUs, summing to 7.6 min.", "r²SCAN+U relaxation, 3 runs (spin-polarised): from 24 s (24 atoms, 72 k-points, 3 steps) to 2.7 min (48 atoms, 45 k-points, 7 steps) on 16 vCPUs, summing to 4.0 min.", "r²SCAN+U relaxation (24 atoms, 72 k-points, spin-polarised, 6 steps): 6 s on one H100 GPU.", "r²SCAN+U single point (24 atoms, 72 k-points, light settings): 89 s on 4 vCPUs (AMD EPYC).", "r²SCAN+U single point, 80 runs (spin-polarised): from 14 s (24 atoms, 72 k-points, light settings) to 60 s (48 atoms, 84 k-points) on 16 vCPUs (AMD EPYC), summing to 41 min.", "r²SCAN+U single point, 3 runs (24 atoms, light settings): from 24 s (24 k-points, spin-polarised) to 39 s (72 k-points) on 4 vCPUs (AMD EPYC), summing to 87 s.", "r²SCAN+U relaxation, 2 runs (spin-polarised, 5 steps): 43 s (24 atoms, 72 k-points) and 88 s (48 atoms, 40 k-points) on 16 vCPUs (AMD EPYC).", "r²SCAN+U single point with band energies (24 atoms, 168 k-points, bands at 162 k-points, spin-polarised): 55 s on 16 vCPUs (AMD EPYC).", "r²SCAN+U single point with band energies, 2 runs (24 atoms, 168 k-points, spin-polarised): 88 s (bands at 31 k-points) and 1.8 min (bands at 20 k-points) on 4 vCPUs (AMD EPYC 9R45).", "Together these used 17 vCPU-hours and 6 s of an H100."]}}